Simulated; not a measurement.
{"formula": "Hf2IrPd", "space_group": "Cmcm", "property": "Mössbauer parameters", "of": {"nucleus": "193Ir"}, "method": {"name": "r²SCAN", "program": "dft", "known_error": "These runs use's own PAW data, which differ from the ground state's."}, "notes": ["Spin–orbit coupling is left out, which can move the gradients at and beside Hf and Ir. In our tests it moved some heavy elements' by next to nothing, and Bi's in Bi₂Se₃ by over half."], "values": {"sites": {"Ir": {"isomer_shift_mm_per_s": 2.59, "quadrupole_splitting_mm_per_s": -3.3, "Vzz_1e21_V_per_m2": -21.3, "asymmetry": 0.18, "Vzz_axis": "along c"}}}, "structure": {"cell": {"a": 3.482, "b": 19.39, "c": 4.333}, "sites": [["Hf", "4c", 0, 0.0641, 0.25], ["Hf", "4c", 0, 0.8039, 0.25], ["Ir", "4c", 0, 0.6674, 0.25], ["Pd", "4c", 0, 0.4441, 0.25]], "relaxed_in": "r²SCAN", "starting_structure": "a calculated one from the Open Quantum Materials Database"}, "ground_state": {"method": "r²SCAN", "program": "dft", "energy_above_hull_meV_per_atom": 10, "magnetic_order": "none"}, "notes_on_the_results": {"notes": ["The parameters are for atoms at rest. Velocities are for the γ ray of 73 keV. The splitting has the sign of eQVzz, for the ground level's tabulated quadrupole moment Q of +751 mb (Stone, IAEA, INDC(NDS)-0833, 2021).", "By Löwdin's projections in the DFT code, Ir's d orbitals hold 8.02 electrons, and dxy + dx²−y² − (dxz + dyz)/2 − dz² is +0.02, with z along the axis of Vzz. These counts move charge from anions to cations, so they compare only between sites with like neighbours, and to about 0.03 electron. A positive imbalance makes Vzz more positive, but uneven p orbitals, which aren't counted, often outweigh it.", "The isomer shift is against Ir metal, from the density at the nucleus by a straight line that is fitted to the measured shifts of 7 sites. So few sites make the known error itself unsure, and five of them are complex ions, which we calculated in salts of our own choice.", "The remaining notes are on the crystal's structure and ground state.", "The crystal lies 10 meV per atom above another structure of this formula, one built by analogy with a form of Hf₂CoPd, in space group C2/m."]}, "run_times": {"this_property": ["r²SCAN single point with electric field gradients (8 atoms, 2,750 k-points): 70 s on 16 vCPUs (Intel Xeon).", "r²SCAN single point with electric field gradients on a coarser k-mesh as a check (8 atoms, 1,280 k-points): 1.8 min on 4 vCPUs (Intel Xeon).", "r²SCAN single point (8 atoms, 640 k-points): 53 s on 4 vCPUs (AMD EPYC).", "Together these used 29 vCPU-minutes."]}}